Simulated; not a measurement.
{"formula": "CeO2", "space_group": "Fm-3m", "property": "the optical frequencies, with the atoms that move in each", "method": {"name": "lattice dynamics at Γ, starting from the crystal as relaxed in r²SCAN+D3", "program": "our DFT code", "run_in": "r²SCAN+D3", "as_run": ["Our DFT code calculated the vibrations at Γ by perturbation theory in r²SCAN+D3, for the relaxed crystal."], "in_general": "The harmonic frequencies at the zone centre of the primitive cell are calculated in the ground state's own method and magnetic order, for a metal or an insulator. They leave out the longitudinal shift, anharmonicity and the rest of the zone, so they can't show that a crystal is stable. Against 15 or more crystals' measurements, r²SCAN's and HSE06's highest frequency was typically 2 or 3% off, more if soft. Our DFT code gives the force constants, or VASP the forces on displaced atoms, from which our own scripts take them. The scripts impose the crystal's symmetry and the acoustic sum rule, and find the modes."}, "notes": ["Our DFT code calculated the vibrations at Γ by perturbation theory in r²SCAN+D3, for the relaxed crystal."], "values": {"lowest_optical_vibration_at_Γ_in_cm⁻¹": 273, "highest_vibration_at_Γ_without_the_longitudinal_shift_in_cm⁻¹": 440}, "structure": {"cell": {"a": 5.424}, "sites": [["Ce", "4a", 0, 0, 0], ["O", "8c", 0.25, 0.25, 0.25]], "relaxed_in": "r²SCAN+D3", "starting_structure": "a measured one from the Crystallography Open Database"}, "notes_on_the_results": {"notes": ["Optical vibrations at Γ in cm⁻¹, each with the element that has the largest share of its kinetic energy: 273 (×3, 81% O), 440 (×3, 100% O). In a polar crystal these are the transverse frequencies.", "Each element's frequency in cm⁻¹, if one of its atoms moved in every primitive cell, all in step, with the other atoms held, as a root mean square over sites and directions: Ce 118 and O 357. That leaves out the forces between an atom and its own copies, the nearest 3.8 Å away, so an atom that moved alone could be far faster. The root mean square of all the frequencies at Γ, with the three acoustic ones as zero, is 299 cm⁻¹."]}, "run_times": {"this_calculation": ["Our DFT code, r²SCAN+D3 DFPT Γ-point phonons with their ground state (3 atoms, 7×7×7 k-mesh): 27 s on 4 vCPUs (Intel Xeon)."]}}